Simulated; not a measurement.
{"formula": "Cu15AuZn4", "space_group": "P4/mmm", "property": "electric field gradients and quadrupole couplings", "method": {"name": "r²SCAN", "program": "dft", "known_error": "In our tests on 74 crystals, 83 quadrupole couplings of various elements lay typically 10% from the measured ones, and within 25% four times in five, though small ones can be far off."}, "notes": ["Spin–orbit coupling is left out, which can move the gradients at and beside Au. In our tests it moved some heavy elements' by next to nothing, and Bi's in Bi₂Se₃ by over half."], "caution": "Some of these results are doubtful; see the notes after them.", "structure": {"cell": {"a": 3.656, "c": 18.172}, "sites": [["Cu", "1a", 0, 0, 0], ["Cu", "2e", 0, 0.5, 0.5], ["Cu", "2g", 0, 0, 0.2053], ["Cu", "2g", 0, 0, 0.4019], ["Cu", "4i", 0, 0.5, 0.1063], ["Cu", "4i", 0, 0.5, 0.3032], ["Au", "1c", 0.5, 0.5, 0], ["Zn", "2h", 0.5, 0.5, 0.2039], ["Zn", "2h", 0.5, 0.5, 0.4014]], "relaxed_in": "r²SCAN", "starting_structure": "a calculated one from the Alexandria database"}, "values": {"sites": null}, "ground_state": {"method": "r²SCAN", "program": "dft", "energy_above_hull_meV_per_atom": 5, "magnetic_order": "none"}, "notes_on_the_results": {"notes": ["The gradients are for atoms at rest. Vzz is the tensor's principal value of largest size, in 10²¹ V/m², and η its asymmetry. C_Q is the size of eQVzz/h, for ¹⁹⁷Au, which has spin 3/2 and Q = +547 mb (Stone, IAEA, INDC(NDS)-0833, 2021). A site's number counts its element's sites in the structure's order. None is given as a value, since a gradient at Au didn't settle.", "The gradient at Au didn't settle, since its Vzz of about −0.81 changes by 0.35 on a coarser mesh of k-points.", "Vzz at other sites: Cu1 +1.82, Cu2 −2.03, Cu3 −1.85, Cu4 −1.89, Cu5 −0.22, Cu6 −1.95, Zn1 −0.02, Zn2 +0.15. Vzz at Cu5 and Zn1 is unsure, since it changes much with the k-points.", "At another element's site that isn't called unsure, a coarser mesh of k-points may change the gradient by up to a quarter, or by 0.04 × 10²¹ V/m² where it is small."]}, "run_times": {"this_property": ["r²SCAN single point with electric field gradients, 2 runs (20 atoms, 800 eV cutoff): 98 s (392 k-points) and 1.8 min (864 k-points) on 16 vCPUs (Intel Xeon)."]}}